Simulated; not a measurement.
{"property": "adsorption energy beyond DFT", "adsorbate": "O", "adsorbate_name": "oxygen atom", "adsorbate_formula": "O", "surface": "Ru(0001), with a full layer of H in fcc hollows", "series": ["Adsorption of single atoms on Ru(0001), with a full layer of H in fcc hollows, changing the element", "Adsorption of O on Ru(0001), changing how the surface is ended"], "definition": "The energy of the slab with one adsorbate, less those of the relaxed clean slab and the free adsorbate, so that a negative one means binding. It has no zero-point, thermal or spin–orbit term.", "slab": "The slab was cut from the bulk crystal, with 4 atomic layers. The lowest 2 are held at the bulk's places. Its cell has 64 Ru and 16 H, and one adsorbate on one side, which is 0.99 per nm².", "structures": "A value beyond DFT is from single points on r²SCAN+rVV10's lattice and structures, and not at its own minimum. The structure with the adsorbate is the lowest found in which it stays whole, from poses that learned potentials proposed. It is bonded to 3 Ru of the surface, in a hollow with an atom of the next layer beneath it. Within the slab 6 Ru–H bonds opened.", "methods": {"RPA": "Exact exchange and the RPA's correlation on PBEsol's orbitals, with PAW, cutoffs of 570 eV for the orbitals and 200 eV for the response, and the DFT code's own corrections for that cutoff and for the mesh. It takes the whole slab, without spin, in a cell 20 Å high, with a shifted 2×2 mesh, and the free adsorbate in a box, spin-polarised, with 2 unpaired electrons. The slab has Fermi–Dirac smearing of 0.1 eV.", "the functionals": "Plane-wave PAW DFT, with a dipole correction and Gaussian smearing of 0.2 eV, extrapolated to none. r²SCAN+rVV10 relaxed the slabs at a cutoff of 570 eV with a shifted 2×2 mesh, and their energies are single points with a shifted 3×3 mesh. rev-vdW-DF2, vdW-DF2 and RPBE each relaxed the lowest structure and its references again, with no search of its own (so a looser form may be lower in it) and with the slab scaled to its own lattice, at 510 eV (570 for vdW-DF2). The free adsorbate is in a box, at Γ with 0.01 eV of smearing. The DFT code's cutoffs are the middle of a smooth edge, and its single points have its search for lower electronic states. The slab's runs have no spin, and that with the adsorbate was tested for a magnetic state."}, "known_errors": {"beyond DFT": "This sort of face and adsorbate is unchecked against measurements. Against 14 measured energies of H, O, I, CH₃, CO and NO on late transition metals, RPA erred by 0.12 eV (6%) on average, which met our marks; r²SCAN+rVV10 erred by 0.54 eV (27%) in the same cases. In tests of convergence alone, a finer mesh or a higher response cutoff moved the RPA by 0.01 eV (1%) on average.", "the functionals": "This sort of face wasn't checked against measurements. On others r²SCAN+rVV10 mostly bound small adsorbates too strongly, with mean errors of 23% for atoms, radicals and CO on bare metals, 31% for other molecules there and 41% on bare conducting compounds. Against the RPA on its own structures, on Cu, Ru, Mo and TiN, r²SCAN+rVV10 bound molecules more strongly by 0.42 eV on average (44%, in 38 cases), and atoms and radicals by 0.45 eV (12%, in 17). rev-vdW-DF2 did so by 21% and 13%. In 70 random cases, two searches that were at least as thorough as this one differed by over 0.05 eV in five (by up to 1.2 eV, or about 50%), and in a sixth only one of them found a minimum with the molecule whole. So a lower structure is missed in a few per cent or more. In 25 cases, 1.3 to 2 times the area moved the energy by 0.02 eV on average (1%), and 0.19 at most. On ten metallic faces two more held layers moved CO's and O's energies by 0.06 eV on average (2%), and by 0.13 at most."}, "notes": ["In r²SCAN+rVV10 the search also met a lower product of a reaction, so the whole adsorbate is at best metastable."], "adsorption_energy_eV": {"RPA": -3.15, "r²SCAN+rVV10": -3.86, "rev-vdW-DF2": -4.15, "vdW-DF2": -3.77, "RPBE": -3.49}, "agreement": "All the methods agree on the sign.", "structure": {"about": "In Å, from the slab's nearest atom, with z along the outward normal.", "cell_ang": [[10.788, 0.0, 0.0], [-5.394, 9.343, 0.0], [0.0, 0.0, 24.0]], "adsorbate": ["O -1.36 0.79 1.20"], "nearest_atoms_of_the_slab": ["Ru 0.00 0.00 0.00", "Ru -2.74 0.01 -0.01", "Ru -1.38 2.37 -0.01", "H -3.55 2.05 1.51", "H 0.83 2.05 1.52", "H -1.36 -1.74 1.52", "H -1.37 3.92 1.05", "H -4.08 -0.77 1.05", "H 1.35 -0.78 1.05", "Ru 1.33 2.35 0.03", "Ru -1.37 -2.32 0.03", "Ru -4.07 2.35 0.02", "Ru -1.37 0.79 -2.17"]}, "run_times": ["the RPA on PBEsol's orbitals, in the DFT code, 2 runs (80 to 81 atoms): 117 to 127 s each on one H200.", "the RPA on PBEsol's orbitals, in the DFT code (1 atoms): 11 s on one H100."]}